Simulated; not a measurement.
{"formula": "Hf9Mo4Ni", "space_group": "P6_3/mmc", "property": "orbital make-up of the electronic states", "method": {"name": "r²SCAN, with Löwdin's projections of the states", "program": "our DFT code", "known_error": "In our tests on 61 crystals, our DFT code and VASP agreed within 0.05 eV on a centre and 1 point on a share nine times in ten, but another choice of orbitals often changes a share by 10 to 60% of itself, and typically moves a centre by 0.1 eV, or by 0.3 for an early metal's d and 0.7 for a metal's p."}, "notes": ["Our DFT code projects the states on free atoms' orbitals, made orthogonal by Löwdin's method, and our own script averages over energy, so counts and shares are approximate.", "A shell's centre is the mean energy of the middle 80% of its filled states, over all its element's atoms, and its marks are the means around their 10% and 90% points. Its count includes its share of the bonds, so a formally empty shell has one too.", "Energies are from the Fermi level, and states are counted down to −12 eV, or −17 for Hf 5d and Mo 4d. A shell may have gaps between its marks, so its centre is a mean and needn't be a level. Weight in a distant band can pull a mark far out, and the centre too.", "Densities of states are of both spins, and are converged to about 5%, except beside narrow peaks and in dips. Those at the Fermi level are averaged over about 0.1 eV, so beside a steep edge they take in its tail.", "The rest of the states lies in shells that aren't named, such as most elements' outer s, or in no orbital, as between the atoms. Most metals' empty p shells aren't projected on, so their neighbours' counts and shares take in part of that weight.", "These states are calculated without spin–orbit coupling, which would split Hf 5d."], "values": {"filled_shells": {"Hf 5d": {"electrons_per_atom": 3.0, "centre_eV": -1.7, "lower_mark_eV": -3.7, "upper_mark_eV": -0.4}, "Mo 4d": {"electrons_per_atom": 5.3, "centre_eV": -2.03, "lower_mark_eV": -3.8, "upper_mark_eV": -0.5}, "Ni 3d": {"electrons_per_atom": 8.8, "centre_eV": -2.63, "lower_mark_eV": -3.4, "upper_mark_eV": -1.4}}, "states_at_the_fermi_level_per_eV_per_atom": 0.86, "mean_states_per_eV_per_atom_in_ranges_from_the_fermi_level": {"−1.5 to 0 eV": 1.2, "−0.3 to 0 eV": 0.95, "0 to 0.3 eV": 0.63, "0 to 1.5 eV": 0.79}, "shares_at_the_fermi_level_percent": {"Hf 5d": 53, "Mo 4d": 26, "Ni 3d": 2, "the rest": 19}, "states_at_the_fermi_level_per_eV_per_atom_of_its_element": {"Hf 5d": 0.71, "Mo 4d": 0.77, "Ni 3d": 0.3}}, "structure": {"cell": {"a": 8.668, "c": 8.41}, "sites": [["Hf", "6h", 0.542, 0.084, 0.25], ["Hf", "12k", 0.2006, 0.4012, 0.0575], ["Mo", "2a", 0, 0, 0], ["Mo", "6h", 0.8888, 0.7776, 0.25], ["Ni", "2c", "1/3", "2/3", 0.25]], "relaxed_in": "r²SCAN", "starting_structure": "a calculated one from the Materials Project"}, "ground_state": {"method": "r²SCAN", "program": "our DFT code", "energy_above_hull_meV_per_atom": 0, "magnetic_order": "none"}, "notes_on_the_results": {"notes": ["Within 1.5 eV of the Fermi level the density of states, per eV and atom and averaged over about 0.1 eV, is highest (1.44) at −1.40 eV. Within 1.5 eV of the Fermi level it is lowest (0.47) at +0.30 eV."]}, "run_times": {"this_property": ["Our DFT code, r²SCAN single point with density of states (28 atoms, 5×5×5 k-mesh, 648-point k-mesh for the density of states): 4.8 min on 16 vCPUs (AMD EPYC)."]}}